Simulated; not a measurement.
{"formula": "C24H24N2O8", "space_group": "P-1", "property": "band gap", "method": {"name": "HSE06, without phonons or spin–orbit coupling, but for the values that name the coupling", "program": "dft", "known_error": ""}, "notes": ["Coordinates of k are in the reciprocal axes of the conventional cell."], "caution": "The crystal's structure or ground state is in some doubt; see the notes after the results.", "structure": {"cell": {"a": 6.838, "b": 7.301, "c": 11.604, "alpha": 92.21, "beta": 83.98, "gamma": 64.09}, "sites": [["C", "2i", 0.0077, 0.1276, 0.2461], ["C", "2i", 0.0558, 0.2233, 0.436], ["C", "2i", 0.0998, 0.6439, 0.3293], ["C", "2i", 0.125, 0.309, 0.6261], ["C", "2i", 0.1386, 0.1625, 0.3192], ["C", "2i", 0.1564, 0.7456, 0.52], ["C", "2i", 0.1907, 0.567, 0.2036], ["C", "2i", 0.202, 0.8478, 0.7117], ["C", "2i", 0.2317, 0.6724, 0.4006], ["C", "2i", 0.2844, 0.7836, 0.5958], ["C", "2i", 0.4039, 0.1011, 0.9921], ["C", "2i", 0.4807, 0.2334, 0.9218], ["H", "2i", 0.07, 0.0777, 0.1549], ["H", "2i", 0.1831, 0.4155, 0.8672], ["H", "2i", 0.2173, 0.5104, 0.9943], ["H", "2i", 0.3011, 0.8766, 0.77], ["H", "2i", 0.3018, 0.1445, 0.2882], ["H", "2i", 0.2824, 0.0744, 0.9489], ["H", "2i", 0.3224, 0.1852, 0.077], ["H", "2i", 0.3627, 0.5187, 0.8668], ["H", "2i", 0.3989, 0.6387, 0.3659], ["H", "2i", 0.3968, 0.7396, 0.0371], ["H", "2i", 0.4476, 0.7618, 0.5613], ["H", "2i", 0.4483, 0.8365, 0.1667], ["O", "2i", 0.0614, 0.6263, 0.1278], ["O", "2i", 0.1871, 0.2535, 0.5071], ["O", "2i", 0.2645, 0.3184, 0.6791], ["O", "2i", 0.392, 0.4507, 0.1823], ["N", "2i", 0.2969, 0.4354, 0.9118]], "relaxed_in": "r²SCAN+rVV10", "starting_structure": "a measured one from the Crystallography Open Database"}, "values": {"band_gap_eV": 3.26, "gap_type": "indirect", "valence_top_at": "zone-boundary point k = (0, 0.5, −0.5)", "conduction_bottom_at": "zone-boundary point k = (0.5, 0.5, 0)", "least_direct_gap_eV": 3.32, "least_direct_gap_at": "zone-boundary point k = (0.5, 0.5, 0)", "band_gap_with_spin_orbit_eV": 3.26}, "ground_state": {"method": "r²SCAN+rVV10", "program": "dft", "energy_above_hull_meV_per_atom": 171, "band_gap_eV": 2.53, "magnetic_order": "none"}, "notes_on_the_results": {"notes": ["Spin–orbit coupling doesn't change the gap in r²SCAN on this structure, and so is taken not to change HSE06's.", "The remaining notes are on the crystal's structure and ground state.", "The crystal's relaxation moved far from the starting structure.", "Its volume ends 9% smaller than in the measured structure from which it began. The calculation leaves out thermal and zero-point expansion."]}, "run_times": {"this_property": ["HSE06 single point with band energies (58 atoms, 18 k-points, bands at 7 k-points): 25 s on 32 vCPUs (AMD EPYC).", "r²SCAN single point, 2 runs (58 atoms): 6 s (18 k-points) and 17 s (80 k-points) on 16 vCPUs (AMD EPYC).", "r²SCAN single point with band energies, 2 runs (58 atoms, 18 k-points): 12 s (bands at 44 k-points) and 20 s (bands at 89 k-points) on 16 vCPUs (AMD EPYC).", "r²SCAN+SOC single point with band energies (58 atoms, 18 k-points, with a search for the band edges over many further k-points): 22 s on 16 vCPUs (AMD EPYC).", "Together these used 34 vCPU-minutes.", "Of these, the runs added for a study of the band edges with spin–orbit coupling (methods run: r²SCAN, r²SCAN+SOC) used 21 vCPU-minutes.", "A calculation may also rest on runs that weren't added for it."]}}